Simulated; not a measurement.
{"formula": "Bi2Sb2Te3Se3", "space_group": "R3m", "property": "second-order optical susceptibility", "method": {"name": "r²SCAN perturbation theory to third order, for the electrons at low frequency with the ions held, on the structure from r²SCAN+rVV10", "program": "The DFT code, with our own scripts for the figures over directions", "known_error": "The error of these figures isn't known, since our tests against measurement counted no such run."}, "notes": ["The response has local fields but no excitons, and keeps r²SCAN's own gap, which is about 0.4 eV on its k-mesh, though a mesh can miss the band edges.", "If spin–orbit coupling, which this response leaves out, makes the real gap narrower than r²SCAN's is without it, the electrons' response is probably larger, and if it closes or inverts the gap these values don't hold.", "Where a cation has a lone pair, as Pb, Bi and Sn can, r²SCAN can greatly overstate the polar distortion, as it did in PbTiO₃ and Sn₂P₂S₆.", "The remaining notes are on the crystal's structure and ground state.", "The ground state's two gaps alone don't show whether spin–orbit coupling has inverted the bands.", "Without spin–orbit coupling, the gap in r²SCAN+rVV10 of a compound of Pb, Bi or Po can be far wider than the real one, as it is in PbTe and Bi₂Te₃.", "With spin–orbit coupling a gap in r²SCAN+rVV10 is usually too narrow, unless the bands are inverted, so it needn't be nearer the real one than the gap without."], "caution": "Some of these results are doubtful; see the notes after them.", "structure": {"cell": {"a": 4.212, "c": 60.521}, "sites": [["Bi", "3a", 0, 0, 0], ["Bi", "3a", 0, 0, 0.4959], ["Sb", "3a", 0, 0, 0.1018], ["Sb", "3a", 0, 0, 0.6058], ["Te", "3a", 0, 0, 0.1924], ["Te", "3a", 0, 0, 0.4069], ["Te", "3a", 0, 0, 0.9106], ["Se", "3a", 0, 0, 0.3023], ["Se", "3a", 0, 0, 0.6919], ["Se", "3a", 0, 0, 0.7984]], "relaxed_in": "r²SCAN+rVV10", "starting_structure": "a calculated one from the Materials Project"}, "values": {"powder_d_pm_per_V": null, "largest_d_with_pump_and_harmonic_polarised_alike_pm_per_V": null}, "ground_state": {"method": "r²SCAN+rVV10", "program": "dft", "energy_above_hull_meV_per_atom": 2, "magnetic_order": "none"}, "notes_on_the_results": {"notes": ["This run failed a check, so its figures are only in these notes, as calculated, and aren't given as values. In r²SCAN+rVV10 the least direct gap is only 0.40 eV, under our limit of 0.7 eV, below which a response of third order depends strongly on the gap, and may not be converged.", "d = χ⁽²⁾/2 in pm/V, with x along a and z along c: d₂₂ = +524, d₃₁ = −378, d₃₃ = −71.8, and symmetry gives the rest.", "Kurtz and Perry's root mean square over orientations, as for a powder, is 525 pm/V. With the pump and its harmonic polarised alike, d reaches 789 pm/V, at θ = 66° from z and φ = 30° from x.", "The electrons' refractive index at low frequency is 5.110 for light polarised across c and 3.957 along it. Miller's ratio, the powder's d over the cube of the mean susceptibility of 21.6, is 0.052 pm/V. The run bounds its own numerical error at 0.22 pm/V in an entry of d."]}, "run_times": {"this_property": ["r²SCAN DFPT Raman tensors and χ⁽²⁾ with their ground state (10 atoms, 49 k-points, 1,323-point k-mesh for the density and further k-points of its own for the field's response): 2.5 h on 16 vCPUs (Intel Xeon)."]}}